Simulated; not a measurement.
{"formula": "BiTaO4", "space_group": "Pnna", "property": "relaxed structure and ground state", "method": {"name": "B3LYP", "program": "dft", "in_general": "The crystal is relaxed with density functional theory in a plane-wave PAW code, using B3LYP, a hybrid functional that was fitted to molecules, with a fifth of exact exchange, with spin. DFT starts from a learned potential's guess (PET-MAD or PET-OMat) where that lies near the starting structure, and from the starting structure too where the guess goes far. A few collinear magnetic orders are tried wherever a moment survives, and the relaxation keeps the starting symmetry unless such an order lowers it. All this is at 0 K, for perfectly ordered crystals, without zero-point energy, spin–orbit coupling, a Hubbard U or long-range dispersion forces. Here r²SCAN relaxes each crystal first and searches its magnetic orders. B3LYP then relaxes it again on a coarser k-mesh, and its energy is corrected to the usual mesh by the change that r²SCAN shows between the two. In HSE06, where we tested it, that leaves an error of about 2 meV per atom in an insulator, and up to 20 in a metal. Where both functionals give a crystal no moments and a gap of over 0.15 eV, and r²SCAN shows that the coarser mesh displaces its structure, that is corrected in the same way.", "caveats": ["Spin–orbit coupling, which is left out, may narrow this gap. In our tests on 266 insulators with bismuth, pooled over methods from PBE and r²SCAN to hybrids and G₀W₀, it took 0.45 eV off the gap in the median, and up to 1.7."]}, "values": {"volume_Å3_per_atom": 14.4, "density_g_per_cm3": 8.73, "formation_energy_eV_per_atom": -2.406, "band_gap_eV": 4.79, "least_direct_gap_eV": 4.81, "magnetic_order": "none"}, "structure": {"cell": {"a": 5.734, "b": 11.938, "c": 5.048}, "sites": [["Bi", "4c", 0.25, 0, 0.2115], ["Ta", "4d", 0.6342, 0.25, 0.25], ["O", "8e", 0.0843, 0.0975, 0.9082], ["O", "8e", 0.1495, 0.6987, 0.0055]], "relaxed_in": "B3LYP", "starting_structure": "a measured one from the Crystallography Open Database", "before_relaxation": {"space_group": "Pnna", "cell": {"a": 5.638, "b": 11.773, "c": 4.961}, "sites": [["Bi", "4c", 0.25, 0, 0.2208], ["Ta", "4d", 0.6371, 0.25, 0.25], ["O", "8e", 0.081, 0.093, 0.906], ["O", "8e", 0.136, 0.697, 0.037]]}}, "measured": ["Measured at an unlisted temperature: a = 5.638 Å, b = 11.773 Å and c = 4.961 Å (Lee et al., Journal of Solid State Chemistry 174, 310, 2003; COD 1532721). The relaxed volume is 4.9% larger. In the measured cell, the relaxed fractional coordinates put every atom within 0.18 Å of its measured place."], "notes_on_the_results": {"notes": ["Relaxed BiTaO₄: space group Pnna, 24 atoms in the primitive cell, 14.40 Å³ per atom, 8.73 g/cm³", "Neighbours: Bi has 6 O (2 at 2.15, 2 at 2.32 and 2 at 2.83 Å). Ta has 6 O (2 at 1.89, 2 at 2.01 and 2 at 2.13 Å) [TaO₆ octahedron, uneven bonds, angles 81 to 98°]. O1 has 1 Ta at 2.01 Å and 2 Bi at 2.15 and 2.32 Å. O2 has 2 Ta at 1.89 and 2.13 Å (143° apart) and 1 Bi at 2.83 Å. The shortest Bi–Bi distance is 3.57 Å, Bi–Ta 3.71 Å and Ta–Ta 3.82 Å.", "DFT ends in this structure both from the starting structure and from a learned potential's guess. Those two relaxations were in r²SCAN, from whose result B3LYP went on.", "Formation energy: −2.406 eV per atom, from rhombohedral Bi (space group R-3m), bcc Ta (space group Im-3m) and O₂ molecules.", "Magnetism: no moments.", "r²SCAN had relaxed the crystal to 13.87 Å³ per atom.", "Band gap (B3LYP): 4.79 eV, indirect, from Γ to a point near k = (0.19, 0, 0). At their nearest, the two edges' k-points lie 0.21 Å⁻¹ apart. The least direct gap is 4.81 eV, at Γ. Spin–orbit coupling, which is left out, may narrow this gap. In our tests on 266 insulators with bismuth, pooled over methods from PBE and r²SCAN to hybrids and G₀W₀, it took 0.45 eV off the gap in the median, and up to 1.7. On this structure r²SCAN's gap is 3.50 eV, and its least direct gap is 3.53 eV. Here k is in the reciprocal axes of the conventional cell."]}, "run_times": {"this_calculation": ["r²SCAN single point, 3 runs (24 atoms): from 7 s (8 k-points) to 71 s (24 k-points, spin-polarised) on 4 vCPUs (Intel Xeon), summing to 2.3 min.", "r²SCAN single point, 2 runs (24 atoms, 120 k-points): 6 to 9 s each on 16 vCPUs (AMD EPYC).", "r²SCAN relaxation, 2 runs (24 atoms): 64 s (16 k-points, 10 steps) and 72 s (24 k-points, 8 steps) on 4 vCPUs (AMD EPYC).", "B3LYP relaxation (24 atoms, 8 k-points, 8 steps): 2.8 min on 16 vCPUs (AMD EPYC).", "r²SCAN single point with band energies (24 atoms, 24 k-points, bands at 77 k-points): 13 s on 16 vCPUs (AMD EPYC).", "r²SCAN single point with band energies (24 atoms, 24 k-points, bands at 14 k-points): 32 s on 4 vCPUs (Intel Xeon).", "B3LYP single point with band energies (24 atoms, 18 k-points, bands at 2 k-points): 70 s on 16 vCPUs (AMD EPYC).", "Together these used 91 vCPU-minutes."]}}